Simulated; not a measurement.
{"material": "amorphous Mo₅₈Ta₄₂", "family": "amorphous metals", "design": {"base": "Mo", "second": "Ta", "second_percent": 42, "third": null, "third_percent": 0, "fourth": null, "fourth_percent": 0}, "nominal_atomic_percent": {"Mo": 58.0, "Ta": 42.0}, "method": "The learned potential PET-MAD-S 1.6 cooled 6 melts of about 100 atoms (starting temperature 2600 to 2700 K) at 21 to 64 K/ps, with its pressure corrected to DFT's, to 45% of their starting temperature, and then to 300 K in a few ps. r²SCAN then relaxed each glass's atoms and volume at 0 K. So fast a quench leaves more disorder than a real glass has, and the composition may really crystallise or unmix. VASP then calculated the cells in r²SCAN at one k-point, without spin. A cell counts as relaxed if no force is over 0.15 eV/Å. For the moduli, our DFT code relaxed the atoms of each cell further, to a tolerance of 0.01 eV/Å, in r²SCAN at one k-point, at VASP's volume and with spin treated as in VASP. In the cells that gave moduli, no atom moved by more than 0.07 Å. Our DFT code then relaxed the atoms again under each of six strains, at ±1%. A cell gives no moduli if an atom then moves by over 0.15 Å. One k-point is coarse for a metal, so a finer mesh could move the moduli either way. The moduli are Voigt's averages, an upper bound. Neighbours are counted within the mean of their solid-angle shells, and their means are over the atoms. The mean bond length averages each kind of bond's median. The formation energy is from the elements' crystals and molecules, whose runs had their own cutoff and k-meshes, with no correction.", "check_against_measurements": {"summary": "Against measurements on amorphous metals, this method's mean error, and its root-mean-square error in a change, were: density 3% high and 9% (31 cases); Young's modulus 9% low and 17% (58 cases, and 2 with no value). Over amorphous materials of all sorts, they were 1% high and 2% for 50 bond lengths, and 1% high and 13% for 53 coordination numbers. No formation energy or thermal conductivity was compared. Magnetisations were compared almost only for alloys rich in Fe, Co and Ni. The spins start parallel, so a dilute alloy can keep a moment here and really be no ferromagnet, as Co₄₅Y₅₅ did, with 0.12 T. Moduli for which DFT relaxed the atoms under strain, as here, weren't compared with measurements. In those that were, a learned potential proposed how the atoms shift, which relaxes them less fully, and so gives stiffer values. So this record's method is probably further below measured moduli, on average, than that comparison shows.", "properties": {"density": {"bar": "missed, with an error in a change of 9%, against a bar of 5.5% and 80% for predicting no change", "least_change_taken_as_resolved": "10%"}, "Young's modulus": {"bar": "unchecked", "least_change_taken_as_resolved": "22%"}}}, "density_g_per_cm3": {"mean": 12.754, "standard_error": 0.011, "cells": 6}, "youngs_modulus_gpa": {"mean": 129.671, "standard_error": 4.402, "cells": 6}, "mean_coordination": {"mean": 12.903, "standard_error": 0.021, "cells": 6}, "mean_bond_length_angstrom": {"mean": 2.946, "standard_error": 0.003, "cells": 6}, "formation_energy_ev_per_atom": {"mean": 0.205, "standard_error": 0.006, "cells": 6}, "reuss_lower_bound_on_youngs_modulus_gpa": 119.736, "neighbours": {"Mo": {"Mo": {"number": 7.006, "median_distance_angstrom": 2.915}, "Ta": {"number": 5.704, "median_distance_angstrom": 2.941}}, "Ta": {"Mo": {"number": 7.877, "median_distance_angstrom": 2.941}, "Ta": {"number": 5.294, "median_distance_angstrom": 3.016}}}, "notes_on_the_results": {"remarks": ["4 of the 6 melts showed Bragg peaks at first, and ended amorphous only when cooled again, faster."]}, "run_times": ["tight r²SCAN relaxation in our DFT code, 6 runs (100 atoms): 59 to 89 s each on 16 vCPUs (AMD EPYC, Intel Xeon).", "r²SCAN relaxations in our DFT code at a strain of each sign, 36 runs (100 atoms): 100 to 295 s each on 16 vCPUs (AMD EPYC, Intel Xeon)."]}